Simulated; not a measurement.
{"formula": "CrRhZnGa", "space_group": "F-43m", "property": "plasma frequency and Fermi velocity", "method": {"name": "r²SCAN", "program": "The DFT code and BoltzTraP2 26.3.1", "known_error": "In our tests on 28 metals, its plasma frequencies missed the measured ones by 13% in the median and were mostly too high, most of all in the magnets Fe and FeSn, at 1.7 and 2.6 times the measured."}, "notes": ["BoltzTraP2 interpolated the bands from 145 irreducible k-points. The sums over the Fermi surface are at 300 K, without spin–orbit coupling. The plasma frequency is Drude's, unscreened. All electrons are taken to have one mean free path λ, which isn't calculated. Correlations that make electrons heavier are left out.", "These are the figures of the magnetic order that is given, and can change much with that order.", "The remaining notes are on the crystal's structure and ground state.", "r²SCAN puts the magnetic metals Cr, Fe and Co too low in energy beside many of their compounds, so one that has been made can seem unstable, most of all where that element is among its competing phases.", "r²SCAN can give a metal moments that are too large, or that the real one lacks, and can choose the wrong order."], "values": {"plasma_frequency_eV": 5.44, "rms_fermi_velocity_1e5_m_per_s": 7.1, "resistivity_times_mean_free_path_1e-16_ohm_m2": 12.4, "spin_polarisation_of_current_percent": -16}, "structure": {"cell": {"a": 6.03}, "sites": [["Cr", "4a", 0, 0, 0], ["Rh", "4b", 0.5, 0.5, 0.5], ["Zn", "4c", 0.25, 0.25, 0.25], ["Ga", "4d", 0.75, 0.75, 0.75]], "relaxed_in": "r²SCAN", "starting_structure": "a calculated one from the Open Quantum Materials Database"}, "ground_state": {"method": "r²SCAN", "program": "dft", "energy_above_hull_meV_per_atom": 35, "magnetic_order": "ferromagnetic"}, "notes_on_the_results": {"notes": ["The mean plasma frequency is 3.52 eV for the majority spin and 4.15 eV for the minority spin, which add in squares. In these sums the two spins have 0.13 and 0.18 states per eV and atom, with root-mean-square velocities of 7.05 and 7.14 × 10⁵ m/s. With one relaxation time, the current's spin polarisation is 16%, in favour of the minority spin."]}, "run_times": {"this_property": ["r²SCAN single point with band energies, 3 runs (4 atoms, 16×16×16 k-mesh, spin-polarised): from 12 s (bands at 145 k-points) to 31 s (bands at 320 k-points) on 4 vCPUs, summing to 68 s.", "BoltzTraP2, band interpolation and Boltzmann transport, 2 runs (4 atoms, 7 bands): 10 s (56 irreducible k-points) and 12 s (145 irreducible k-points) on 4 vCPUs (AMD EPYC).", "Together these used 6.0 vCPU-minutes."]}}